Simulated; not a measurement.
{"formula": "Zr5Ti", "space_group": "Amm2", "property": "orbital make-up of the electronic states", "method": {"name": "r²SCAN, with Löwdin's projections of the states", "program": "our DFT code", "known_error": "In our tests on 61 crystals, our DFT code and VASP agreed within 0.05 eV on a centre and 1 point on a share nine times in ten, but another choice of orbitals often changes a share by 10 to 60% of itself, and typically moves a centre by 0.1 eV, or by 0.3 for an early metal's d and 0.7 for a metal's p."}, "notes": ["Our DFT code projects the states on free atoms' orbitals, made orthogonal by Löwdin's method, and our own script averages over energy, so counts and shares are approximate.", "A shell's centre is the mean energy of the middle 80% of its filled states, over all its element's atoms, and its marks are the means around their 10% and 90% points. Its count includes its share of the bonds, so a formally empty shell has one too.", "Energies are from the Fermi level, and states are counted down to −17 eV. A shell may have gaps between its marks, so its centre is a mean and needn't be a level. Weight in a distant band can pull a mark far out, and the centre too.", "Densities of states are of both spins, and are converged to about 5%, except beside narrow peaks and in dips. Those at the Fermi level are averaged over about 0.1 eV, so beside a steep edge they take in its tail.", "The rest of the states lies in shells that aren't named, such as most elements' outer s, or in no orbital, as between the atoms. Most metals' empty p shells aren't projected on, so their neighbours' counts and shares take in part of that weight."], "caution": "The crystal's structure or ground state is in some doubt; see the notes after the results.", "values": {"filled_shells": {"Zr 4d": {"electrons_per_atom": 3.1, "centre_eV": -1.59, "lower_mark_eV": -2.8, "upper_mark_eV": -0.5}, "Ti 3d": {"electrons_per_atom": 2.8, "centre_eV": -1.25, "lower_mark_eV": -2.5, "upper_mark_eV": -0.4}}, "states_at_the_fermi_level_per_eV_per_atom": 0.8, "mean_states_per_eV_per_atom_in_ranges_from_the_fermi_level": {"−1.5 to 0 eV": 1.17, "−0.3 to 0 eV": 0.66, "0 to 0.3 eV": 1.41, "0 to 1.5 eV": 1.72}, "shares_at_the_fermi_level_percent": {"Zr 4d": 70, "Ti 3d": 19, "the rest": 11}, "states_at_the_fermi_level_per_eV_per_atom_of_its_element": {"Zr 4d": 0.67, "Ti 3d": 0.92}}, "structure": {"cell": {"a": 5.066, "b": 3.208, "c": 16.598}, "sites": [["Zr", "2a", 0, 0, 0], ["Zr", "2a", 0, 0, 0.3298], ["Zr", "2a", 0, 0, 0.6607], ["Zr", "2b", 0.5, 0, 0.2141], ["Zr", "2b", 0.5, 0, 0.888], ["Ti", "2b", 0.5, 0, 0.5525]], "relaxed_in": "r²SCAN", "starting_structure": "a calculated one from the Alexandria database"}, "ground_state": {"method": "r²SCAN", "program": "our DFT code", "energy_above_hull_meV_per_atom": 47, "magnetic_order": "none"}, "notes_on_the_results": {"notes": ["Within 1.5 eV of the Fermi level the density of states, per eV and atom and averaged over about 0.1 eV, is highest (1.96) at +0.95 eV. Within 1.5 eV of the Fermi level it is lowest (0.56) at −0.35 eV.", "The remaining notes are on the crystal's structure and ground state.", "Another structure of this formula, one from Alexandria in space group P-62m, lies 10 meV per atom below the crystal."]}, "run_times": {"this_property": ["Our DFT code, r²SCAN single point with density of states (6 atoms, 847 k-points, 5,733-point k-mesh for the density of states): 70 s on 16 vCPUs (AMD EPYC)."]}}